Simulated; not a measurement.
{"formula": "Ba3Al3As5", "space_group": "R-3c", "property": "point defect", "of": {"defect": "interstitial Ba"}, "method": {"name": "r²SCAN+rVV10 supercell at one k-point, searched from several starting structures in PBEsol, corrected for its size, and set against HSE06's band edges", "program": "VASP 6.6.1, with our DFT code for the band edges and the permittivity, and pydefect 0.10.1 for the correction"}, "notes": ["Charges from +2 to 0 were calculated, in a supercell of 66 atoms whose images lie 13.1 Å apart. There, at one mean-value k-point, away from Γ, VASP relaxed six defect structures with PBEsol, and then, with r²SCAN+rVV10, the best at each charge that the defect held. A relaxation stops, often at its first step in the second functional, once it is predicted to gain under 4 meV more in the first or 8 meV in the second, and that gain is counted. One that runs out of steps may have up to 50 meV left. The size correction (after Kumagai and Oba) uses a static permittivity of 16.1.", "Only its likeliest places were calculated, so a lower one may have been missed. Only the nearest neighbours are listed, so longer bonds may be left out.", "The remaining notes are on the crystal's structure and ground state.", "The gap in r²SCAN+rVV10 is typically 20 to 30% too narrow, by our tests."], "caution": "Some of these results are doubtful; see the notes after them.", "values": {"host_band_gap_eV": 1.95, "stable_charges": [2, 1, 0], "further_charges_may_be_stable": true, "transition_levels": [{"charges": "+2/+1", "above_valence_band_eV": 1.1, "below_conduction_band_eV": 0.85}, {"charges": "+1/0", "above_valence_band_eV": null, "below_conduction_band_eV": null}], "formation_energy_with_fermi_level_at_valence_band_top_eV": {"+2": -0.85, "+1": 0.25, "0": null}, "formation_energy_with_fermi_level_in_mid_gap_eV": 1.1, "growth_for_these_energies": {"favours_the_defect": "most", "chemical_potentials_from_elements_at_0_K_eV": {"Ba": -1.83}, "in_equilibrium_with": ["elemental Al", "solid Ba₃Al₂As₄ from the Materials Project"]}, "opposite_growth": {"chemical_potentials_from_elements_at_0_K_eV": {"Ba": -2.67}, "in_equilibrium_with": ["solid AlAs from the Materials Project", "solid BaAs₃ from the Materials Project"], "adds_to_formation_energy_eV": 0.84}, "unpaired_electrons": {"+2": 0, "+1": 1}, "capture_of_a_carrier": {"charge_before": 1, "captures": "hole", "zero_phonon_line_eV": 1.1, "relaxation_energy_eV": 0.12, "mean_phonon_energy_meV": null, "huang_rhys_factor": null, "classical_barrier_to_nonradiative_capture_eV": null, "emission_peak_if_radiative_eV": 0.98, "emission_width_at_300_K_eV": 0.19}}, "structure": {"cell": {"a": 14.969, "c": 29.713}, "sites": [["Ba", "6a", 0, 0, 0.25], ["Ba", "12c", 0, 0, 0.1017], ["Ba", "36f", 0.0243, 0.472, 0.3272], ["Al", "18e", 0.271, 0, 0.25], ["Al", "36f", 0.0315, 0.4767, 0.0489], ["As", "18e", 0.6306, 0, 0.25], ["As", "36f", 0.0393, 0.2237, 0.9313], ["As", "36f", 0.0633, 0.1988, 0.3117]], "relaxed_in": "r²SCAN+rVV10", "starting_structure": "a measured one from the Crystallography Open Database"}, "ground_state": {"method": "r²SCAN+rVV10", "program": "our DFT code", "energy_above_hull_meV_per_atom": 0, "magnetic_order": "none"}, "notes_on_the_results": {"notes": ["Aligned by the mean electrostatic potential, HSE06's valence-band top lies 0.22 eV below r²SCAN+rVV10's, and its conduction-band bottom 0.13 eV above r²SCAN+rVV10's, whose gap is 1.60 eV with the supercell's settings. Unless it is said below, a deep level stays put while those edges move, so its depth changes by that edge's shift.", "The level (+1/0) isn't given: a further electron may well be held like the one before it, but this method can't show how deeply. It isn't known whether the defect can turn negative.", "At a charge of +2, it has 6 As at 3.52 to 3.57 Å and 2 Ba at 3.69 Å. At a charge of +1, with one unpaired electron and 79% of the atoms' spin on three Ba, it has 6 As at 3.55 to 3.58 Å and 2 Ba at 3.62 to 3.69 Å.", "From its element at 0 K, whatever else that would form, it costs 1.83 eV less.", "At a charge of +1 the defect can capture a hole from the valence-band top, which frees 1.10 eV. The atoms then move, by 1.9 amu^½ Å in mass-weighted distance, and give 0.12 eV to phonons, so the emission peaks at 0.98 eV. Of that relaxation, 0.08 eV is the correction for the cell's size, mostly for the ions' polarisation beyond it. The motion and its forces are only those within the cell. They relax too little within the cell for the phonons' energy to be told from noise, but by a classical estimate the band is 0.19 eV wide at half its height at 300 K. As it came, that energy is 25 meV, for a Huang–Rhys factor of 4.8, which is only for information. The two states' parabolas cross 2.0 eV up, which is the classical barrier to capture without light. Any error in HSE06's gap passes into these energies. With so little relaxation the barrier can't be told from noise either. In our tests in GaN, this method's emission peaks were 0.15 to 0.9 eV too low.", "These further numbers aren't settled. By r²SCAN+rVV10's own states, at +2, +1 and 0, (+1/0) lies 0.05 eV inside the conduction band. A carrier in a wide orbital is counted from its band edge there, and moves with it from r²SCAN to HSE06. The energy of so spread an electron depends on the cell. At its one k-point, the perfect crystal's lowest empty level lies 0.06 eV above the conduction-band bottom.", "These numbers aren't settled, and are only for information. With the Fermi level at the valence-band top, the formation energy came out at 2.10 eV or less at a charge of 0. A bound isn't a run's energy, but that of the next charge with a weakly bound carrier added.", "With the Fermi level less than 0.42 eV above the valence-band top its energy is below zero, so it would form until it had pushed the Fermi level back."], "on_the_method": {"known_error": "This sort of defect wasn't checked systematically, but donors' levels deeper than 0.1 eV were 0.4 eV from measured ones on average, and anion vacancies' 0.6 eV; formation energies were 0.5 eV off for Schottky and Frenkel pairs, nearly all in halides, and a like calculation of neutral oxygen vacancies was 0.8 eV off."}}, "run_times": {"this_property": ["Our DFT code, r²SCAN single point, 2 runs (66 atoms): 17 s (9 k-points) and 25 s (3×3×3 k-mesh) on 16 vCPUs (AMD EPYC).", "Our DFT code, r²SCAN single point with band energies, 3 runs (66 atoms): from 31 s (16 k-points, bands at 4 k-points) to 75 s (9 k-points, bands at 25 k-points) on 16 vCPUs (AMD EPYC), summing to 2.9 min.", "Our DFT code, HSE06 single point (66 atoms, 4 k-points): 9.6 min on 32 vCPUs (AMD EPYC).", "Our DFT code, r²SCAN DFPT Γ-point phonons, permittivity and Born charges with their ground state (66 atoms, 2×2×2 k-mesh, further k-points of its own for the field's response): 7.6 min on 16 vCPUs (AMD EPYC).", "pydefect, finite-size charge corrections, 8 runs: 2 to 6 s each on 4 vCPUs, summing to 28 s.", "Its runs, timed or not, include those on the perfect crystal, and any on an element, but not those behind its hull of competing phases."]}}